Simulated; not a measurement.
{"formula": "Ba3CaSi2", "space_group": "Ibam", "property": "band gap under pressure", "method": {"name": "r²SCAN, from cells of slightly less and more volume with the shape and atoms relaxed, at 0 K", "program": "dft", "known_error": "In our tests of r²SCAN on nine mostly stiff crystals without moments, the gap's dE/d ln V was on average 1.0 eV from the measured one and its dE/dP 7 meV per GPa, though a soft crystal's error per GPa can be many times that."}, "caution": "The crystal's structure or ground state is in some doubt; see the notes after the results.", "structure": {"cell": {"a": 7.693, "b": 16.066, "c": 7.276}, "sites": [["Ba", "4a", 0, 0, 0.25], ["Ba", "8j", 0.204, 0.313, 0], ["Ca", "4b", 0.5, 0, 0.25], ["Si", "8j", 0.2225, 0.6131, 0]], "relaxed_in": "r²SCAN", "starting_structure": "a calculated one from the Alexandria database"}, "values": {"gap_slope_with_pressure_meV_per_GPa": -121, "gap_slope_with_log_volume_eV": 2.5, "least_direct_gap_slope_with_log_volume_eV": 2.5, "hydrostatic_bulk_modulus_GPa": 20.6}, "ground_state": {"method": "r²SCAN", "program": "dft", "energy_above_hull_meV_per_atom": 44, "band_gap_eV": 0.15, "magnetic_order": "none"}, "notes_on_the_results": {"notes": ["With 1% less and more volume (steps of 0.01 in ln V), and the shape and atoms relaxed, the pressure changes by +0.21 and −0.20 GPa, which is a bulk modulus of 20.6 GPa. Each 1% of volume changes a by 0.60%, b by 0.03% and c by 0.38%.", "The r²SCAN gap changes by −25 meV when squeezed and by +25 meV when stretched, so dE/d ln V is 2.50 eV and dE/dP is −121.4 meV per GPa.", "The gap stays direct, so the least direct gap has nearly the same slope.", "The remaining notes are on the crystal's structure and ground state.", "In r²SCAN, a gap as narrow as this crystal's is often half the real one, or less."]}, "run_times": {"this_property": ["r²SCAN relaxation in a fixed cell, 6 runs (12 atoms, 96 k-points): from 8 s (1 step) to 20 s (4 steps) on 16 vCPUs (AMD EPYC), summing to 75 s.", "r²SCAN single point with band energies, 3 runs (12 atoms, 48 k-points, bands at 54 k-points): 9 to 10 s each on 16 vCPUs (AMD EPYC), summing to 28 s.", "Together these used 27 vCPU-minutes."]}}